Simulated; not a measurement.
{"formula": "Ni3Al", "space_group": "P6_3/mmc", "property": "plasma frequency and Fermi velocity", "method": {"name": "r²SCAN", "program": "The DFT code and BoltzTraP2 26.3.1", "known_error": "In our tests on 28 metals, its plasma frequencies missed the measured ones by 13% in the median and were mostly too high, most of all in the magnets Fe and FeSn, at 1.7 and 2.6 times the measured."}, "notes": ["BoltzTraP2 interpolated the bands from 531 irreducible k-points. The sums over the Fermi surface are at 300 K, without spin–orbit coupling, averaged over magnetic domains. The plasma frequency is Drude's, unscreened. All electrons are taken to have one mean free path λ, which isn't calculated. Correlations that make electrons heavier are left out.", "These are the figures of the magnetic order that is given, and can change much with that order."], "caution": "The crystal's structure or ground state is in some doubt; see the notes after the results.", "values": {"plasma_frequency_eV": 2.69, "rms_fermi_velocity_1e5_m_per_s": 2.1, "resistivity_times_mean_free_path_1e-16_ohm_m2": 15.9, "lowest_plasma_frequency_eV": 1.95, "highest_plasma_frequency_eV": 3.75, "resistivity_times_mean_free_path_along_best_axis_1e-16_ohm_m2": 8.84, "resistivity_times_mean_free_path_along_worst_axis_1e-16_ohm_m2": 26.6}, "structure": {"cell": {"a": 5.023, "c": 4.026}, "sites": [["Ni", "6h", 0.8356, 0.6712, 0.25], ["Al", "2c", "1/3", "2/3", 0.25]], "relaxed_in": "r²SCAN", "starting_structure": "a calculated one from the Alexandria database"}, "ground_state": {"method": "r²SCAN", "program": "dft", "energy_above_hull_meV_per_atom": 19, "magnetic_order": "antiferromagnetic", "kind_of_order_is_decided_in_this_method": false}, "notes_on_the_results": {"notes": ["The plasma frequency is 1.95 eV in the ab plane and 3.75 along c, with a root mean square of 2.69. On their own k-mesh, these sums have 0.69 states per eV and atom at the Fermi level.", "The resistivity times λ is 26.6 × 10⁻¹⁶ Ω m² in the ab plane and 8.84 along c, with a harmonic mean of 15.9.", "The remaining notes are on the crystal's structure and ground state.", "The crystal lies 19 meV per atom above another structure of this formula, one from the Materials Project in space group Pm-3m.", "The magnetic order is undecided, since the lowest states are too close to rank with confidence. DFT often gives a metal weak moments that the real one lacks, so this one's may not be real.", "In its magnetic order, a distortion strains the crystal by up to 0.3%, which is averaged out in the structure that is given."]}, "run_times": {"this_property": ["r²SCAN single point with band energies, 6 runs (16 atoms, 600 k-points, spin-polarised): from 31 s (bands at 265 k-points) to 65 s (bands at 320 k-points) on 16 vCPUs (AMD EPYC), summing to 4.8 min.", "BoltzTraP2, band interpolation and Boltzmann transport, 3 runs (16 atoms, 24 bands): from 9 s (90 irreducible k-points) to 10 s (531 irreducible k-points) on 4 vCPUs (AMD EPYC), summing to 28 s.", "Together these used 79 vCPU-minutes."]}}